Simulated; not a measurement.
{"formula": "Cr6BC3", "space_group": "Amm2", "property": "electric field gradients and quadrupole couplings", "method": {"name": "r²SCAN", "program": "dft", "known_error": "In our tests on 74 crystals, none a known magnet or with a U, 83 quadrupole couplings lay typically 10% from the measured ones, but small ones can be far off, and in four salts with nearly degenerate d orbitals Fe's Mössbauer splittings were mostly 1.6 to 3 times too large."}, "notes": ["The gradients are for atoms at rest. Vzz is the tensor's principal value of largest size. A coupling is the size of eQVzz/h, for the isotope's tabulated quadrupole moment Q (Stone, IAEA, INDC(NDS)-0833, 2021). A site's number counts its element's sites in the structure's order.", "The gradients are those of the magnetic state, whose order, uneven filling of the orbitals or slight distortion can give a site a gradient or an asymmetry that the structure's symmetry forbids. Where it makes a site's atoms differ, the largest is given. An NQR line leaves out the hyperfine field of that order, which would split it.", "The remaining notes are on the crystal's structure and ground state.", "r²SCAN puts the magnetic metals Cr, Fe and Co too low in energy beside many of their compounds, so one that has been made can seem unstable, most of all where that element is among its competing phases.", "r²SCAN can give a metal moments that are too large, or that the real one lacks, and can choose the wrong order."], "caution": "Some of these results are doubtful; see the notes after them.", "structure": {"cell": {"a": 7.039, "b": 2.846, "c": 9.208}, "sites": [["Cr", "2a", 0, 0, 0], ["Cr", "2b", 0.5, 0, 0.1888], ["Cr", "4c", 0.1847, 0, 0.7232], ["Cr", "4c", 0.3154, 0, 0.4433], ["B", "2a", 0, 0, 0.3393], ["C", "2b", 0.5, 0, 0.8299], ["C", "4c", 0.2587, 0, 0.085]], "relaxed_in": "r²SCAN", "starting_structure": "a calculated one from the Materials Project"}, "values": {"sites": {"Cr1": {"Vzz_1e21_V_per_m2": 3.32, "asymmetry": 0.75, "isotope": "53Cr", "quadrupole_coupling_size_MHz": 12.1, "highest_NQR_line_MHz": 6.57}, "Cr2": {"Vzz_1e21_V_per_m2": -2.39, "asymmetry": 0.54, "isotope": "53Cr", "quadrupole_coupling_size_MHz": 8.68, "highest_NQR_line_MHz": 4.55}, "Cr3": {"Vzz_1e21_V_per_m2": 1.77, "asymmetry": 0.06, "isotope": "53Cr", "quadrupole_coupling_size_MHz": 6.42, "highest_NQR_line_MHz": 3.21}, "Cr4": {"Vzz_1e21_V_per_m2": 0.45, "asymmetry": 0.82, "isotope": "53Cr", "quadrupole_coupling_size_MHz": 1.65, "highest_NQR_line_MHz": 0.911}, "B": {"Vzz_1e21_V_per_m2": 0.32, "asymmetry": 0.46, "Vzz_axis": "along a", "isotope": "11B", "quadrupole_coupling_size_MHz": 0.315, "highest_NQR_line_MHz": 0.163}, "C1": {"Vzz_1e21_V_per_m2": 1.7, "asymmetry": 0.46}, "C2": {"Vzz_1e21_V_per_m2": -0.57, "asymmetry": 0.69}}}, "ground_state": {"method": "r²SCAN", "program": "dft", "energy_above_hull_meV_per_atom": 41, "magnetic_order": "antiferromagnetic"}, "notes_on_the_results": {"notes": ["By Löwdin's projections, B's p orbital along the axis of Vzz holds 0.91 electrons, and the two across it 0.89 each on average. These counts move charge from anions to cations, so they compare only between sites with like neighbours, and to about 0.03 electron. In our tests an imbalance of under 0.2 electron followed the gradient poorly.", "At Cr1, Cr2, Cr3, Cr4, C1 and C2, a coarser mesh of k-points may change the gradient by up to a quarter, or by 0.04 × 10²¹ V/m² where it is small.", "Where the asymmetry is near 1, Vzz's sign and axis say little."]}, "run_times": {"this_property": ["r²SCAN single point with electric field gradients, 2 runs (20 atoms, spin-polarised): 77 s (480 k-points) and 2.5 min (960 k-points) on 16 vCPUs (AMD EPYC).", "r²SCAN single point (20 atoms, 480 k-points, spin-polarised): 97 s on 16 vCPUs (AMD EPYC).", "Together these used 87 vCPU-minutes."]}}